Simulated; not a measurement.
{"formula": "PtSn6Sb", "space_group": "C2/m", "property": "electric field gradients and quadrupole couplings", "method": {"name": "r²SCAN", "program": "dft", "known_error": "These runs use's own PAW data, which differ from the ground state's."}, "notes": ["The gradients are for atoms at rest. Vzz is the tensor's principal value of largest size. A coupling is the size of eQVzz/h, for the isotope's tabulated quadrupole moment Q (Stone, IAEA, INDC(NDS)-0833, 2021). A site's number counts its element's sites in the structure's order.", "Spin–orbit coupling is left out, which can move the gradients at and beside Pt, Sn and Sb. In our tests it moved some heavy elements' by next to nothing, and Bi's in Bi₂Se₃ by over half.", "We haven't compared a gradient at Pt with measurement, so the known error doesn't cover it.", "The remaining notes are on the crystal's structure and ground state.", "r²SCAN puts grey tin, the reference for Sn, about 0.1 eV per atom too far below white tin, the metal (against the real difference in Mehl et al., arXiv:2010.07168). So a metal's formation energy can be about 0.1 eV too high for each Sn atom, as our fit to measured intermetallics also finds, with a wide scatter. That changes its energy above the hull only where elemental Sn is a competing phase."], "caution": "Some of these results are doubtful; see the notes after them.", "structure": {"cell": {"a": 13.952, "b": 9.72, "c": 9.802, "beta": 134.32}, "sites": [["Pt", "4e", 0.25, 0.25, 0], ["Sn", "4i", 0.1151, 0, 0.4805], ["Sn", "4i", 0.1843, 0, 0.8382], ["Sn", "8j", 0.0235, 0.3497, 0.6717], ["Sn", "8j", 0.1443, 0.1511, 0.123], ["Sb", "4f", 0.25, 0.25, 0.5]], "relaxed_in": "r²SCAN", "starting_structure": "a calculated one from the Alexandria database"}, "values": {"sites": {"Pt": {"Vzz_1e21_V_per_m2": 4.6, "asymmetry": 0.91, "Vzz_axis": "at 37° to its shortest bond (to Sn)"}, "Sn1": {"Vzz_1e21_V_per_m2": -21.3, "asymmetry": 0.63}, "Sn2": {"Vzz_1e21_V_per_m2": 20.1, "asymmetry": 0.55}, "Sn3": {"Vzz_1e21_V_per_m2": 17.7, "asymmetry": 0.73}, "Sn4": {"Vzz_1e21_V_per_m2": 17.5, "asymmetry": 0.72}, "Sb": {"Vzz_1e21_V_per_m2": -7.54, "asymmetry": 0.97, "isotope": "121Sb", "quadrupole_coupling_size_MHz": 99.0, "highest_NQR_line_MHz": 26.3}}}, "ground_state": {"method": "r²SCAN", "program": "dft", "energy_above_hull_meV_per_atom": 120, "magnetic_order": "none"}, "notes_on_the_results": {"notes": ["By Löwdin's projections in the DFT code, Pt's d orbitals hold 9.01 electrons, and dxy + dx²−y² − (dxz + dyz)/2 − dz² is −0.03, with z along the axis of Vzz. These counts move charge from anions to cations, so they compare only between sites with like neighbours, and to about 0.03 electron. A positive imbalance makes Vzz more positive, but uneven p orbitals, which aren't counted, often outweigh it.", "The gradient at Pt is what is left of large parts that cancel.", "At Sn1, Sn2, Sn3, Sn4 and Sb, a coarser mesh of k-points may change the gradient by up to a quarter, or by 0.04 × 10²¹ V/m² where it is small.", "Where the asymmetry is near 1, Vzz's sign and axis say little."]}, "run_times": {"this_property": ["r²SCAN single point with electric field gradients (16 atoms, 448 k-points): 71 s on 16 vCPUs (Intel Xeon).", "r²SCAN single point with electric field gradients on a coarser k-mesh as a check (16 atoms, 192 k-points): 2.4 min on 4 vCPUs (Intel Xeon).", "r²SCAN single point (16 atoms, 192 k-points): 29 s on 16 vCPUs (Intel Xeon).", "Together these used 36 vCPU-minutes."]}}